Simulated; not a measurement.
{"formula": "VMnCo2", "space_group": "Fm-3m", "property": "optical response and colour of a metal", "method": {"name": "r²SCAN", "program": "dft", "known_error": "In our tests on 21 metals, its reflectance near 633 nm missed the measured one by 4 percentage points in the median, but by 19 to 28 in copper, TiN and AuAl₂, and in an earlier test by 38 in VN."}, "notes": ["The spectrum is that of independent particles, without local fields or spin–orbit coupling. The free electrons' damping isn't calculated, but taken as 0.1 eV. The transitions between bands are smeared by 0.1 eV, and their lifetimes, which would smooth peaks and dips, are left out.", "A reflectance is a flat surface's at normal incidence, and the colour is that of its mirror reflection in daylight. They and ε are means over polarisations. The film is free-standing and has that mean ε, and the sunlight is AM1.5G. The sphere is far smaller than the wavelength, and a value for a range is a mean over photon energy.", "These are the figures of the magnetic order that is given, and can change much with that order. The plasma energy and colour can be far off if the moments are false.", "The lowest plasmon is taken as the first energy at which ε₁ rises through zero with an ε₂ under 2, or under 5 if that zero is sharp. The strongest peak of energy loss can lie far higher. Over 8 eV ε₁ often grazes zero, so the plasmon can be many eV wide, and another zero could have counted. Its energy hasn't been tested against measurement.", "The remaining notes are on the crystal's structure and ground state.", "r²SCAN can give a metal moments that are too large, or that the real one lacks, and can choose the wrong order."], "values": {"unscreened_plasma_energy_of_free_electrons_eV": 3.82, "lowest_plasmon_eV": 15.69, "interband_onset_eV": null, "reflectance_percent": {"450 nm": 66, "550 nm": 63, "633 nm": 60, "650 nm": 60}, "permittivity_at_633_nm": {"ε1": 14, "ε2": 39}, "interband_ε2": {"0.5 eV": 26, "0.75 eV": 27, "1 eV": 16, "1.25 eV": 24, "1.5 eV": 33, "2 eV": 39, "3 eV": 24, "5 eV": 7.5}, "colour_CIELAB": {"L*": 83, "a*": -1, "b*": -3, "C*": 3}, "sunlight_absorbed_by_an_opaque_piece_percent": 41, "daylight_through_a_10_nm_film_percent": 10, "absorption_of_a_small_sphere_in_water_um2_per_um3": {"400 to 700 nm": 7.4, "700 to 1350 nm": 2.7}, "mean_interband_ε2_from_800_to_2500_nm": 25}, "structure": {"cell": {"a": 5.748}, "sites": [["V", "4a", 0, 0, 0], ["Mn", "4b", 0.5, 0.5, 0.5], ["Co", "8c", 0.25, 0.25, 0.25]], "relaxed_in": "r²SCAN", "starting_structure": "a calculated one from the Alexandria database"}, "ground_state": {"method": "r²SCAN", "program": "dft", "energy_above_hull_meV_per_atom": 0, "magnetic_order": "ferromagnetic"}, "notes_on_the_results": {"notes": ["The mean ε₁ first rises through zero at 0.68 eV, but with an ε₂ of 35 that is too damped to count as a plasmon. The lowest zero that is sharp, or has little loss, is the plasmon at 15.69 eV.", "Up to 8 eV, the mean ε₂ of the transitions between bands has a local peak of 42 at 2.2 eV. It is already over 1 at 0.3 eV, the lowest energy that is looked at, so no onset is given. A clear window, in which it stays under 1 just above the plasmon, is looked for only where the plasmon lies under 5 eV.", "The absorption of a small sphere of it in water has no strong, clear peak between 0.5 and 5 eV, but rises to 59 μm² per μm³ by 5 eV. The sphere's plasmon needs ε₁ near −3.5 and a small ε₂."]}, "run_times": {"this_property": ["r²SCAN single point with independent-particle optics (4 atoms, 16×16×16 k-mesh, 72 bands, k·p interpolation between the k-points, spin-polarised): 72 s on 4 vCPUs (Intel Xeon)."]}}